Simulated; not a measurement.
{"formula": "CuAlF6", "space_group": "R-3", "property": "phonon spectrum", "method": {"name": "harmonic phonons by finite displacements in r²SCAN", "program": "The DFT code for the forces and phonopy 4.13 for the interpolation, with our own scripts for the force constants and sums", "known_error": "In our tests of r²SCAN on magnetic insulators, mostly with a U, the highest optical frequency at Γ, without any longitudinal shift, was typically 1% from the measured one and at worst 35% (17 crystals), and the entropy, which lacks the spins' part, up to 22% too low (4)."}, "notes": ["The force constants are from frozen waves at 4 distinct wavevectors, on a superlattice that is at least 9 Å across.", "The LO–TO splitting is from Born charges and ε∞ found by perturbation theory with PBEsol+U, on the crystal as relaxed in PBEsol+U, with a U of 7 eV on Cu, so the longitudinal modes and the highest frequency are less sure than the rest.", "The optical frequencies at Γ are without the shift of the longitudinal modes.", "On a superlattice under 10 Å across the displacements may be off by 5% or more, since it has few of the long waves on which they rest.", "The sums over the modes are given whether or not the crystal survives to each temperature, and leave out anharmonicity, thermal expansion and the spins' part.", "An instability between the calculated wavevectors could be missed, as could a weak one to a uniform strain.", "The Debye temperature is that of a Debye spectrum with the same mean frequency, and can lie far from the usual one, which rests on the sound waves.", "The dispersion's lines are in the reciprocal axes of the conventional cell, and run from Γ up to the wave that doubles the primitive cell. A point with * is interpolated, which is least sure for the lowest branches, and can make a real mode imaginary. At ζ = 0 the longitudinal modes have their shift for that direction. On a superlattice under 10 Å across, a low mode with * can be off by half or more, as one was in our test of HfVGe.", "Wavevectors q are in the reciprocal axes of the conventional cell.", "The remaining notes are on the crystal's structure and ground state.", "r²SCAN can choose the wrong magnetic order, or give one to a crystal that really has none."], "caution": "The crystal's structure or ground state is in some doubt; see the notes after the results.", "structure": {"cell": {"a": 4.801, "c": 12.782}, "sites": [["Cu", "3a", 0, 0, 0], ["Al", "3b", 0, 0, 0.5], ["F", "18f", 0.0078, 0.3796, 0.248]], "relaxed_in": "r²SCAN", "starting_structure": "a calculated one from the Alexandria database"}, "values": {"has_imaginary_modes": false, "highest_frequency_cm-1": 703, "optical_frequencies_at_gamma_cm-1": [162, 162, 211, 211, 247, 261, 290, 297, 297, 326, 351, 351, 455, 455, 459, 475, 475, 570, 583, 583, 636], "highest_longitudinal_frequency_at_gamma_cm-1": 683, "frequencies_at_zone_boundary_cm-1": {"q = (0, 1/2, 1)": [110, 112, 165, 177, 191, 216, 227, 230, 243, 263, 274, 289, 299, 316, 355, 466, 477, 479, 509, 567, 571, 574, 580, 610], "q = (1/2, 0, 1/2)": [133, 151, 153, 167, 189, 196, 220, 239, 266, 268, 299, 309, 329, 348, 372, 374, 405, 448, 507, 511, 584, 590, 648, 696], "q = (0, 0, 3/2)": [146, 146, 154, 154, 201, 226, 248, 248, 260, 260, 274, 276, 353, 353, 356, 399, 399, 431, 509, 509, 588, 588, 652, 703]}, "dispersion_cm-1": {"(ζ, 0, 0)": {"ζ = 0": [0, 0, 0, 162, 162, 211, 214, 247, 261, 290, 297, 325, 326, 351, 351, 455, 459, 474, 475, 475, 570, 583, 636, 683], "ζ = 3/8*": [109, 120, 151, 170, 173, 209, 213, 247, 254, 274, 300, 313, 315, 343, 357, 401, 433, 454, 507, 511, 577, 586, 642, 684], "ζ = 3/4*": [111, 140, 161, 170, 190, 206, 226, 244, 253, 272, 283, 294, 326, 346, 355, 402, 419, 485, 501, 510, 572, 593, 638, 677], "ζ = 9/8*": [108, 123, 161, 167, 175, 221, 234, 238, 258, 273, 284, 296, 332, 347, 353, 406, 429, 447, 504, 511, 581, 588, 644, 687], "ζ = 3/2": [110, 112, 165, 177, 191, 216, 227, 230, 243, 263, 274, 289, 299, 316, 355, 466, 477, 479, 509, 567, 571, 574, 580, 610]}, "(ζ, ζ, 0)": {"ζ = 0": [0, 0, 0, 162, 162, 211, 214, 247, 261, 290, 297, 325, 326, 351, 351, 455, 459, 474, 475, 475, 570, 583, 636, 683], "ζ = 1/6*": [81, 109, 120, 166, 170, 211, 215, 248, 258, 274, 297, 318, 321, 348, 362, 395, 434, 480, 493, 506, 575, 584, 641, 686], "ζ = 1/4*": [114, 143, 157, 173, 178, 207, 211, 235, 248, 279, 304, 308, 313, 345, 358, 378, 435, 490, 502, 508, 575, 585, 638, 677], "ζ = 1/3*": [139, 144, 162, 180, 184, 196, 218, 225, 246, 274, 288, 304, 313, 338, 344, 398, 454, 497, 505, 518, 574, 581, 627, 653], "ζ = 1/2": [110, 112, 165, 177, 191, 216, 227, 230, 243, 263, 274, 289, 299, 316, 355, 466, 477, 479, 509, 567, 571, 574, 580, 610]}, "(0, 0, ζ)": {"ζ = 0": [0, 0, 0, 162, 162, 211, 211, 247, 273, 297, 297, 317, 326, 351, 351, 455, 455, 464, 475, 475, 583, 583, 636, 683], "ζ = 3/8*": [48, 48, 67, 164, 164, 213, 213, 246, 270, 296, 296, 319, 325, 351, 351, 438, 438, 460, 489, 489, 583, 583, 639, 686], "ζ = 3/4*": [90, 90, 128, 167, 167, 219, 219, 245, 262, 289, 289, 310, 336, 351, 351, 417, 417, 449, 502, 502, 585, 585, 645, 693], "ζ = 9/8*": [125, 125, 165, 165, 176, 232, 232, 238, 261, 275, 275, 294, 349, 352, 352, 403, 403, 436, 508, 508, 587, 587, 650, 700], "ζ = 3/2": [146, 146, 154, 154, 201, 226, 248, 248, 260, 260, 274, 276, 353, 353, 356, 399, 399, 431, 509, 509, 588, 588, 652, 703]}}, "density_of_states": {"bin_width_cm-1": 40, "percent_of_modes": [0, 1, 3, 7, 11, 10, 11, 10, 10, 2, 4, 5, 8, 2, 8, 4, 3, 1]}, "mean_frequency_cm-1": 348, "mean_frequency_by_element_cm-1": {"Cu": 289, "Al": 433, "F": 343}, "debye_temperature_of_the_mean_frequency_K": 667, "widest_gap_cm-1": 0, "zero_point_energy_meV_per_atom": 64.6, "vibrational_free_energy_meV_per_atom": {"50 K": 65, "100 K": 64, "200 K": 56, "298 K": 41, "600 K": -42, "1000 K": -208}, "vibrational_entropy_J_per_K_mol_atoms": {"50 K": 0.6, "100 K": 3.5, "200 K": 11.3, "298 K": 18.3, "600 K": 33.4, "1000 K": 45.6}, "isochoric_heat_capacity_J_per_K_mol_atoms": {"50 K": 1.8, "100 K": 7.2, "200 K": 15.4, "298 K": 19.4, "600 K": 23.3, "1000 K": 24.3}, "isochoric_specific_heat_at_298_K_J_per_g_K": 0.761, "mean_on_site_force_constant_N_per_m": {"Cu": 393, "Al": 340, "F": 161}, "rms_displacement_along_one_axis_at_298_K_Å": {"Cu": 0.062, "Al": 0.065, "F": 0.088}, "rms_displacement_along_one_axis_at_0_K_Å": {"Cu": 0.035, "Al": 0.043, "F": 0.058}, "rms_displacement_by_axis_at_298_K_Å": {"Cu": {"c": 0.06, "perpendicular to c": 0.062}, "Al": {"c": 0.063, "perpendicular to c": 0.066}, "F": {"c": 0.09, "perpendicular to c": 0.086}}}, "ground_state": {"method": "r²SCAN", "program": "dft", "energy_above_hull_meV_per_atom": 37, "magnetic_order": "ferromagnetic"}, "notes_on_the_results": {"notes": ["The zone's boundary is listed only where a wave doubles the cell. The softest mode there has 48% of its kinetic energy on F, 38% on Cu and 14% on Al. F moves furthest.", "The spectrum has no gap wider than 6 cm⁻¹.", "The forces are those of its calculated ferromagnetic order at 0 K.", "The remaining notes are on the crystal's structure and ground state.", "Without a U, the gap in r²SCAN of a compound with moments on an open d shell can be several times too narrow."]}, "run_times": {"this_property": ["r²SCAN single point, 43 runs (spin-polarised): from 11 s (8 atoms, 288 k-points) to 49 s (16 atoms, 144 k-points) on 16 vCPUs, summing to 18 min.", "PBEsol+U single point, 2 runs (8 atoms, spin-polarised): 5 s (5×5×5 k-mesh) and 14 s (448 k-points) on 4 vCPUs (Intel Xeon).", "PBEsol+U relaxation (8 atoms, 5×5×5 k-mesh, spin-polarised, 7 steps): 17 s on 4 vCPUs (Intel Xeon).", "PBEsol+U single point with band energies, 3 runs (8 atoms, 448 k-points, spin-polarised): from 16 s (bands at 45 k-points) to 33 s (bands at 147 k-points) on 4 vCPUs (Intel Xeon), summing to 65 s.", "PBEsol+U DFPT permittivity and Born charges with their ground state (8 atoms, 6×6×6 k-mesh, further k-points of its own for the field's response, spin-polarised): 24 s on 16 vCPUs (Intel Xeon).", "phonopy, phonon spectrum and thermal properties from given force constants (8 atoms): 4 s on 4 vCPUs (Intel Xeon).", "phonopy, phonon density of states from given force constants (8 atoms): 2 s on 4 vCPUs (Intel Xeon).", "phonopy, phonon dispersion from given force constants (8 atoms): 1 s on 4 vCPUs (Intel Xeon).", "Together these used 5.2 vCPU-hours."]}}